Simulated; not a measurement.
{"formula": "BaCuPaSe4", "space_group": "P2_1/m", "property": "relaxed structure and formation energy", "method": {"name": "r²SCAN+rVV10", "program": "dft", "known_error": "On compounds of Pa to Cm in our tests, with or without rVV10, it missed over 50 measured formation enthalpies by 0.07 to 0.08 eV per atom and 147 volumes by 2.2% on average. Its competing phases and elements may have used any of our builds. Put on one zero, their energies agreed within 0.13 meV per atom in nine of ten, but about one magnetic run in fifty ended in another state."}, "notes": ["A learned potential took the relaxation's first steps, and DFT finished it. No distortion of lower symmetry was looked for, except any that an order of spins or orbitals brings, so the crystal may be unstable against one.", "The values with spin–orbit coupling rest on a further run, with no atom moved. All the others leave it out. With Pa to Cm we haven't tested the coupling's effect on the formation energy against measurement, and it can differ much between functionals and between programs.", "The hull is built from a list of measured and predicted phases of these elements, in the same method. Most of those were relaxed by a learned potential and then loosely by DFT, which in a few left the potential's cell as it was.", "In our tests the cohesive energies of 22 transition metals missed by 0.4 eV per atom on average, and a compound carries its elements' errors in proportion.", "In our tests the cohesive energies of Th to Cm missed by up to 1 eV per atom.", "A label such as Se1 counts that element's sites, in the structure's order.", "The formation energy is relative to bcc Ba, fcc Cu, tetragonal Pa and trigonal Se.", "Our list of phases has no other structure of this formula, so none was compared.", "Few compounds of Pa have been made, so a missing competing phase is likelier than usual.", "Protactinium has no stable isotope, so this crystal is radioactive.", "r²SCAN+rVV10 puts Cu's and Ag's filled d levels too high, so such a compound's gap is typically 0.6 to 1.1 eV too narrow, and can close.", "With spin–orbit coupling a gap in r²SCAN+rVV10 is usually too narrow, so it needn't be nearer the real one than the gap without."], "caution": "Some of these results are doubtful; see the notes after them.", "structure": {"cell": {"a": 6.448, "b": 6.707, "c": 8.811, "beta": 109.61}, "sites": [["Ba", "2e", 0.232, 0.25, 0.052], ["Cu", "2e", 0.7771, 0.25, 0.6731], ["Pa", "2e", 0.2384, 0.25, 0.5602], ["Se", "2e", 0.5436, 0.25, 0.4057], ["Se", "2e", 0.5886, 0.25, 0.8618], ["Se", "4f", 0.0342, 0.5171, 0.7137]], "relaxed_in": "r²SCAN+rVV10", "before_relaxation": {"source": "a calculated one from the Alexandria database", "space_group": "P2_1/m", "cell": {"a": 6.52, "b": 6.795, "c": 8.911, "beta": 109.29}, "sites": [["Ba", "2e", 0.2348, 0.25, 0.052], ["Cu", "2e", 0.7778, 0.25, 0.6712], ["Pa", "2e", 0.2361, 0.25, 0.5593], ["Se", "2e", 0.5404, 0.25, 0.4056], ["Se", "2e", 0.5837, 0.25, 0.8573], ["Se", "4f", 0.0343, 0.5177, 0.7123]]}}, "values": {"formation_energy_eV_per_atom": -1.513, "energy_above_hull_meV_per_atom": 10, "cohesive_energy_eV_per_atom": 4.94, "band_gap_eV": 0.55, "gap_is_direct": false, "least_direct_gap_eV": 0.59, "density_g_per_cm3": 6.92, "volume_Å3_per_atom": 25.64, "magnetic_order": "none", "formation_energy_with_spin_orbit_eV_per_atom": -1.52, "band_gap_with_spin_orbit_eV": 0.37, "least_direct_gap_with_spin_orbit_eV": 0.38, "dimensions_of_bonding": 3, "is_polar": false, "nearest_neighbours_Å": {"Cu–Se": 2.33, "Pa–Se": 2.74, "Ba–Se": 3.09}, "neighbours": {"Ba": "9 Se at 3.09 to 3.92 Å and 1 Cu at 3.63 Å", "Cu": "4 Se (1 at 2.33, 1 at 2.37 and 2 at 2.39 Å) and 1 Pa at 3.28 Å [CuSe₄ tetrahedron, angles 97 to 114°]", "Pa": "8 Se (6 at 2.74 to 2.92 and 2 at 3.61 Å) and 2 Cu at 3.28 and 3.44 Å [1 more Se at 4.22 Å]", "Se1": "1 Cu at 2.33 Å, 3 Pa (1 at 2.74 and 2 at 3.61 Å) and 1 Ba at 3.09 Å", "Se2": "1 Cu at 2.37 Å, 1 Pa at 2.85 Å and 4 Ba (1 at 3.27, 2 at 3.55 and 1 at 3.92 Å)", "Se3": "1 Cu at 2.39 Å, 2 Pa at 2.82 and 2.92 Å and 2 Ba at 3.34 and 3.47 Å"}, "lowest_mixture_of_other_formulas": [{"formula": "Ba2CuPaSe5", "space_group": "Cmc2_1", "share_of_atoms": 0.643, "formation_energy_eV_per_atom": -1.745, "structure_is_from": "Alexandria"}, {"formula": "CuPaSe3", "space_group": "Cmcm", "share_of_atoms": 0.357, "formation_energy_eV_per_atom": -1.121, "structure_is_from": "Alexandria"}], "energy_above_that_mixture_meV_per_atom": 10}, "notes_on_the_results": {"notes": ["With a gap as narrow as this crystal's, r²SCAN+rVV10 can put the wrong valley lowest, as it does in Ge.", "Through its 9 Se, Ba shares faces with 2 Ba, 1 Cu and 2 Pa, edges with 2 Ba, 2 Cu and 2 Pa, and corners with 4 Ba, 2 Cu and 5 Pa. Through its 4 Se, Cu shares a face with 1 Ba, edges with 2 Ba and 4 Pa, and corners with 2 Ba. Through its 8 Se, Pa shares faces with 2 Ba, edges with 2 Ba, 4 Cu and 4 Pa, and corners with 5 Ba and 2 Pa.", "No moments survive from a start with parallel spins.", "The band gap is indirect, from a point near k = (0.33, 0, −0.46) to a point near k = (0, 0.33, 0). The least direct gap lies at Γ. Here k is in the reciprocal axes of the conventional cell.", "Spin–orbit coupling changes the gap by at most a third, and on average narrows the direct gaps by under a third of the least one, so the bands are taken not to be inverted by it."]}, "run_times": {"relaxation_and_ground_state": ["The learned potential PET-MAD, first guess at the structure, which DFT may not use (14 atoms): 10 s on 4 vCPUs (AMD EPYC).", "r²SCAN+rVV10 single point, 2 runs (14 atoms): 32 s (24 k-points, spin-polarised) and 39 s (36 k-points) on 4 vCPUs (Intel Xeon).", "r²SCAN+rVV10 single point, 2 runs (14 atoms): 34 s (120 k-points) and 39 s (128 k-points) on 16 vCPUs (Intel Xeon).", "r²SCAN+rVV10 relaxation (14 atoms, 60 k-points, 7 steps): 12 s on 16 vCPUs (AMD EPYC).", "r²SCAN+rVV10 single point with band energies, 3 runs (14 atoms, 72 k-points): from 17 s (bands at 11 k-points) to 20 s (bands at 25 k-points) on 16 vCPUs (Intel Xeon), summing to 56 s.", "r²SCAN+rVV10+SOC single point with band energies, 2 runs (14 atoms, 36 k-points): 14 s (bands at 15 k-points) and 80 s (with a search for the band edges over many further k-points) on 16 vCPUs.", "Together these used 68 vCPU-minutes."]}}